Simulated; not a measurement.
{"formula": "CaZnOS", "space_group": "P6_3mc", "property": "point defect", "of": {"defect": "Eu on Ca's site"}, "method": {"name": "HSE06 supercell at one k-point, with the atoms held where r²SCAN left them after a search in PBEsol, and corrected for its size", "program": "VASP 6.6.1, with our DFT code for the band gap and the permittivities, and pydefect 0.10.1 for the correction", "known_error": "Levels of a 4f shell weren't checked against measurement, but in r²SCAN Eu's lay 1.1 and 2.9 eV nearer the valence band, in two crystals, than an empirical model of spectra puts them."}, "notes": ["Where Eu has a partly filled d or f shell, its levels are less sure, since its structures and spins come from semilocal functionals, and a hybrid too can misplace such a shell. Spin–orbit coupling is left out, though it is strong in the f shell of Eu.", "Each charge's spin was set by Hund's rule. Only the nearest neighbours are listed, so longer bonds may be left out.", "The remaining notes are on the crystal's structure and ground state.", "The gap in r²SCAN is typically 20 to 30% too narrow, by our tests."], "caution": "Some of these results are doubtful; see the notes after them.", "values": {"host_band_gap_eV": 4.04, "stable_charges": [1, 0], "transition_levels": [{"charges": "+1/0", "above_valence_band_eV": 2.11, "below_conduction_band_eV": 1.93}]}, "structure": {"cell": {"a": 3.75, "c": 11.333}, "sites": [["Ca", "2b", "1/3", "2/3", 0], ["Zn", "2a", 0, 0, 0.229], ["O", "2a", 0, 0, 0.0616], ["S", "2b", "1/3", "2/3", 0.3107]], "relaxed_in": "r²SCAN", "starting_structure": "a calculated one from the Materials Project"}, "ground_state": {"method": "r²SCAN", "program": "our DFT code", "energy_above_hull_meV_per_atom": 5, "magnetic_order": "none"}, "notes_on_the_results": {"notes": ["Charges from +3 to −1 were calculated, in a supercell of 56 atoms whose images lie 9.9 Å apart. There, at one mean-value k-point, away from Γ, VASP relaxed 16 defect structures with PBEsol, and then, with r²SCAN, the best at each charge that the defect held. A relaxation stops, often at its first step in the second functional, once it is predicted to gain under 4 meV more in the first or 8 meV in the second, and that gain is counted. One that runs out of steps may have up to 50 meV left. The size correction (after Kumagai and Oba) uses a static permittivity of 10.3.", "VASP then ran HSE06 on two of the defect's structures and on the perfect cell, with the atoms held. Those are the states that were stable in r²SCAN or might become so, with any other spin that lay lowest in PBEsol but that neither of the two could hold, and the hybrid hasn't tested any other charge. The valence-band top is the perfect cell's highest level, moved by r²SCAN's step from its k-point to the true top, and the gap of 4.0 eV is HSE06's by our DFT code.", "As the Fermi level rises through the gap, the defect's charge goes from +1 to 0. (+1/0) lies 2.11 eV above the valence-band top and 1.93 eV below the conduction-band bottom. No negative state was found to be stable in the gap.", "Counting from the valence-band top, the study from r²SCAN's energies, in the same gap, has (+1/0) at 1.93 eV.", "At a charge of +1, with six unpaired electrons and 99% of the atoms' spin on one Eu, it has 3 O at 2.23 Å and 3 S at 2.98 Å, where Ca had 3 O at 2.28 Å and 3 S at 3.05 Å. At a charge of 0, with seven unpaired electrons and 99% of the atoms' spin on one Eu, it has 3 O at 2.36 Å and 3 S at 3.11 Å, where Ca had 3 O at 2.28 Å and 3 S at 3.05 Å.", "HSE06 often makes so wide a gap too narrow, by a few tenths of an eV or, in the widest, by over 2 eV, so levels may lie further from one edge or both than is given, and one just inside the true gap may be missed."]}, "run_times": {"this_property": ["Our DFT code, r²SCAN single point (8 atoms, 72 k-points): 8 s on 4 vCPUs (Intel Xeon Platinum 8223CL).", "Our DFT code, HSE06 single point (8 atoms, 50 k-points): 16 s on 16 vCPUs (Intel Xeon).", "Our DFT code, r²SCAN single point with band energies (8 atoms, 192 k-points, bands at 4 k-points): 11 s on 4 vCPUs (Intel Xeon).", "Our DFT code, r²SCAN DFPT Γ-point phonons, permittivity and Born charges with their ground state (8 atoms, 72 k-points, further k-points of its own for the field's response): 42 s on 4 vCPUs (AMD EPYC).", "pydefect, finite-size charge corrections, 17 runs: 2 to 3 s each on 4 vCPUs, summing to 44 s.", "Its runs, timed or not, include those on the perfect crystal, and the semilocal search for the defect's structures."]}}